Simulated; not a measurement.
{"formula": "MoRu3", "space_group": "P-6m2", "property": "lattice thermal conductivity", "of": {"temperature_K": 600}, "method": {"name": "the phonons' Boltzmann equation with three-phonon, four-phonon and isotope scattering but none by electrons, and wave-like tunnelling between branches, on forces from r²SCAN", "program": "The DFT code, phono3py 4.13 and FourPhonon 1.3, with our own scripts for the force constants", "known_error": "In our test on six metals, against the lattice's part in published calculations that have the electrons' scattering, three came within 15% and three were about 2 to 4 times too high, and four carbides and nitrides that we checked for their high values were 4 to 9 times too high."}, "notes": ["The conductivity is the ordered model's. Scattering by disorder is left out, so the disordered alloy's may be several times lower, above all where it mixes unlike masses.", "The conductivity is a mean over directions, for the perfect lattice as it is at 0 K, whether or not that survives to this temperature.", "The force constants were fitted to the forces in 108 randomly displaced supercells, without the long-range forces of Born charges, which need a gap.", "In r²SCAN the crystal has no gap, or one of under 0.1 eV. Heat that electrons carry, which is most of a good metal's, is left out, and so is their scattering of phonons. In our test, InAs, InSb and black phosphorus, whose calculated gaps are under 0.1 eV, came within 13% of their measured conductivities. Cu, TiC and θ-TaN came within 15% of the lattice's part in published calculations that have that scattering, but W was 4 times as high. Al was about 2 to 3.5 times as high as published even without it. TiN, HfN, TaC and NbC, which were checked for their high values, were 4 to 9 times as high as published lattice parts.", "The strongest bonds set the cubic forces' share, which says little of a loosely held atom.", "The carriers' medians are weighted by the heat that each mode carries, and that of the free path needn't be the product of the other two. These medians follow whichever modes still carry the heat, so more scattering can raise them.", "Branches are counted from the lowest at each wavevector.", "The phonons' mesh has 3,703 wavevectors, and a listed mode's share of the heat is that of all its equivalent wavevectors together. The modes nearest Γ also stand for the longer waves that the mesh misses, so their shares, and those of the lowest frequencies, depend on the mesh. The four-phonon rates are sampled at random, so the lifetime and share of a mode that is scattered mostly that way can be far off.", "Tunnelling between branches is in the conductivity, and is left out of the shares of the heat and of the medians. Tunnelling isn't calculated again for any figure in grains, with one isotope or without four-phonon scattering.", "The grains' walls are taken to scatter every phonon.", "The heat capacity and the diffusivity too are the vibrations' alone.", "The supercells' electrons are smeared by 0.2 eV, which weakens any anomaly that comes from the Fermi surface.", "Wavevectors q are in the reciprocal axes of the conventional cell."], "caution": "The crystal's structure or ground state is in some doubt; see the notes after the results.", "structure": {"cell": {"a": 2.729, "c": 8.698}, "sites": [["Mo", "1a", 0, 0, 0], ["Ru", "1b", 0, 0, 0.5], ["Ru", "2h", "1/3", "2/3", 0.2559]], "relaxed_in": "r²SCAN", "starting_structure": "an ordered model of a disordered alloy, made by putting other elements into a structure from the Materials Project or the Crystallography Open Database and relaxing it with the learned potential PET-OMat"}, "values": {"conductivity_W_per_m_K": 11, "conductivity_by_axis_W_per_m_K": {"a": 13, "b": 13, "c": 8.5}, "isotopically_pure_conductivity_W_per_m_K": 13, "conductivity_in_100_nm_grains_W_per_m_K": 9.5, "lattice_thermal_diffusivity_mm2_per_s": 3.9, "isochoric_heat_capacity_MJ_per_m3_K": 2.91, "heat_carriers": {"median_free_path_nm": 12, "median_speed_km_per_s": 2.1, "median_lifetime_ps": 6.0, "percent_of_heat_capacity_that_carries_half_the_heat": 9.0}, "frequency_below_which_heat_is_carried_cm-1": {"50%": 142, "90%": 194}, "percent_of_heat_by_frequency_cm-1": {"0 to 25": 2, "25 to 50": 6, "50 to 75": 6, "75 to 100": 7, "100 to 125": 14, "125 to 150": 23, "150 to 175": 21, "175 to 200": 14, "200 to 225": 5, "over 225": 3}, "percent_of_heat_by_branch": {"1": 10, "2": 13, "3": 15, "4": 12, "5": 12, "6": 11, "7 to 12": 26}, "modes_that_carry_the_most_heat": [{"branch": 3, "at": "q = (1/23, 0, 1/7)", "equivalent_wavevectors": 12, "frequency_cm-1": 53, "speed_km_per_s": 6.3, "lifetime_ps": 16, "percent_of_heat": 2.1}, {"branch": 3, "at": "q = (1/23, 0, 0)", "equivalent_wavevectors": 6, "frequency_cm-1": 41, "speed_km_per_s": 6.5, "lifetime_ps": 20, "percent_of_heat": 1.7}, {"branch": 6, "at": "q = (3/23, 1/23, 1/7)", "equivalent_wavevectors": 24, "frequency_cm-1": 138, "speed_km_per_s": 4.7, "lifetime_ps": 9.7, "percent_of_heat": 1.1}, {"branch": 5, "at": "q = (2/23, 1/23, 2/7)", "equivalent_wavevectors": 24, "frequency_cm-1": 122, "speed_km_per_s": 5.0, "lifetime_ps": 7.5, "percent_of_heat": 0.9}, {"branch": 2, "at": "q = (1/23, 0, 0)", "equivalent_wavevectors": 6, "frequency_cm-1": 23, "speed_km_per_s": 3.6, "lifetime_ps": 34, "percent_of_heat": 0.9}, {"branch": 2, "at": "q = (1/23, 0, 1/7)", "equivalent_wavevectors": 12, "frequency_cm-1": 32, "speed_km_per_s": 3.7, "lifetime_ps": 19, "percent_of_heat": 0.9}, {"branch": 6, "at": "q = (3/23, 1/23, 2/7)", "equivalent_wavevectors": 24, "frequency_cm-1": 146, "speed_km_per_s": 4.3, "lifetime_ps": 8.4, "percent_of_heat": 0.8}, {"branch": 3, "at": "q = (1/23, 1/23, 1/7)", "equivalent_wavevectors": 12, "frequency_cm-1": 77, "speed_km_per_s": 6.1, "lifetime_ps": 7.4, "percent_of_heat": 0.7}], "heat_capacity_weighted_anharmonic_linewidth_percent_of_frequency": 0.78, "cubic_forces_at_classical_thermal_displacements_percent_of_harmonic": 20, "four_phonon_percent_of_heat_carrying_phonons_scattering": 20, "tunnelling_percent_of_conductivity": 1}, "ground_state": {"method": "r²SCAN", "program": "dft", "energy_above_hull_meV_per_atom": 108, "magnetic_order": "none"}, "notes_on_the_results": {"notes": ["The conductivity would be 35% higher without four-phonon scattering, and 9% lower in the relaxation-time approximation.", "Our own correction for the longest sound waves, which phono3py's mesh samples poorly, gives 3% of the conductivity.", "A separate calculation of its harmonic spectrum, by frozen waves, found no imaginary mode at its own wavevectors.", "The remaining notes are on the crystal's structure and ground state.", "The crystal lies 108 meV per atom above another structure of this formula, one from the Materials Project in space group P6_3/mmc."]}, "run_times": {"this_property": ["Drawing of randomly displaced supercells: 1 s on 4 vCPUs (AMD EPYC).", "r²SCAN single point, 102 runs: from 10 s (16 atoms, 90 k-points) to 69 s (32 atoms, 128 k-points) on 16 vCPUs, summing to 38 min.", "r²SCAN single point, 10 runs: from 30 s (16 atoms, 81 k-points) to 47 s (20 atoms, 54 k-points) on 4 vCPUs (AMD EPYC), summing to 6.7 min.", "phono3py and FourPhonon, phonon Boltzmann transport with three-phonon scattering and randomly sampled four-phonon processes, after a fit of force constants to given forces (4 atoms, 3,703 three-phonon q-points): 3.0 min on 16 vCPUs (Intel Xeon).", "Together these used 11 vCPU-hours."]}}